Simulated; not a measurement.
{"formula": "Sc5GeS4", "space_group": "I4/m", "property": "orbital make-up of the electronic states", "method": {"name": "r²SCAN, with Löwdin's projections of the states", "program": "our DFT code", "known_error": "In our tests on 61 crystals, our DFT code and VASP agreed within 0.05 eV on a centre and 1 point on a share nine times in ten, but another choice of orbitals often changes a share by 10 to 60% of itself, and typically moves a centre by 0.1 eV, or by 0.3 for an early metal's d and 0.7 for a metal's p."}, "notes": ["Our DFT code projects the states on free atoms' orbitals, made orthogonal by Löwdin's method, and our own script averages over energy, so counts and shares are approximate.", "A shell's centre is the mean energy of the middle 80% of its filled states, over all its element's atoms, and its marks are the means around their 10% and 90% points. Its count includes its share of the bonds, so a formally empty shell has one too.", "Energies are from the Fermi level, and states are counted down to −17 eV. A shell may have gaps between its marks, so its centre is a mean and needn't be a level. Weight in a distant band can pull a mark far out, and the centre too.", "Densities of states are of both spins, and are converged to about 5%, except beside narrow peaks and in dips. Those at the Fermi level are averaged over about 0.1 eV, so beside a steep edge they take in its tail.", "The rest of the states lies in shells that aren't named, such as most elements' outer s, or in no orbital, as between the atoms. Most metals' empty p shells aren't projected on, so their neighbours' counts and shares take in part of that weight.", "The d shell of Sc is wide enough to take in part of the neighbours' states, so its weight in the filled states and at the Fermi level can be too high."], "values": {"filled_shells": {"Sc 3d": {"electrons_per_atom": 1.9, "centre_eV": -3.48, "lower_mark_eV": null, "upper_mark_eV": -0.3}, "Ge 4s": {"electrons_per_atom": 1.4, "centre_eV": -9.11, "lower_mark_eV": -9.4, "upper_mark_eV": -7.1}, "Ge 4p": {"electrons_per_atom": 3.4, "centre_eV": -2.43, "lower_mark_eV": -5.0, "upper_mark_eV": -1.7}, "S 3p": {"electrons_per_atom": 4.8, "centre_eV": -5.45, "lower_mark_eV": -6.7, "upper_mark_eV": -4.3}}, "states_at_the_fermi_level_per_eV_per_atom": 0.41, "mean_states_per_eV_per_atom_in_ranges_from_the_fermi_level": {"−1.5 to 0 eV": 0.2, "−0.3 to 0 eV": 0.36, "0 to 0.3 eV": 0.48, "0 to 1.5 eV": 0.84}, "shares_at_the_fermi_level_percent": {"Sc 3d": 85, "S 3p": 5, "Ge 4p": 3, "the rest": 7}, "states_at_the_fermi_level_per_eV_per_atom_of_its_element": {"Sc 3d": 0.69, "Ge 4s": 0.004, "Ge 4p": 0.13, "S 3p": 0.056}}, "structure": {"cell": {"a": 8.351, "c": 5.269}, "sites": [["Sc", "2a", 0, 0, 0], ["Sc", "8h", 0.2007, 0.4003, 0], ["Ge", "2b", 0, 0, 0.5], ["S", "8h", 0.0998, 0.6986, 0]], "relaxed_in": "r²SCAN", "starting_structure": "a calculated one from the Alexandria database"}, "ground_state": {"method": "r²SCAN", "program": "our DFT code", "energy_above_hull_meV_per_atom": 5, "magnetic_order": "none"}, "notes_on_the_results": {"notes": ["Part of Sc 3d lies far down, among the s bands, which pull its lower mark down to −9.1 eV, so that isn't given as a value.", "Within 1.5 eV of the Fermi level the density of states, per eV and atom and averaged over about 0.1 eV, is highest (1.41) at the upper end of that range. Within 1.5 eV of the Fermi level it is lowest (0.064) at the lower end of that range."]}, "run_times": {"this_property": ["Our DFT code, r²SCAN single point with density of states (10 atoms, 8×8×8 k-mesh, 15×15×15 k-mesh for the density of states): 25 s on 16 vCPUs (AMD EPYC)."]}}